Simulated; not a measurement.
{"formula": "C6H18N2O10Te2V2", "space_group": "P2_1/c", "property": "relaxed structure and formation energy", "method": {"name": "r²SCAN+U+rVV10 (U = 1 eV on V)", "program": "dft", "known_error": "On molecular and organic crystals with hydrogen in our tests, none with a Hubbard U, it put 14 formation energies 0.1 eV per atom below their measured enthalpies, and made volumes 5% too small, on average. Its competing phases and elements may have used any of our builds. Put on one zero, their energies agreed within 0.13 meV per atom in nine of ten, but about one magnetic run in fifty ended in another state."}, "notes": ["The values with spin–orbit coupling rest on a further run, with no atom moved. All the others leave it out.", "The hull is built from a list of measured and predicted phases of these elements, in the same method. Most of those were relaxed by a learned potential and then loosely by DFT, which in a few left the potential's cell as it was.", "The energies of the metals with a U, and of O₂, F₂ and Cl₂, each have a shift that is fitted to measured formation enthalpies.", "The formation energy leaves out zero-point energy, which matters with so much hydrogen, and in our tests those of compounds rich in N–H bonds lay 0.06 to 0.19 eV per atom below their measured enthalpies.", "An organic compound can lie far above the hull and still keep, since its bonds change only over high barriers.", "The groups are judged by their atoms' distances, and leave out bonds to metals.", "A label such as H1 counts that element's sites, in the structure's order.", "Our list of phases has no other structure of this formula, so none was compared.", "In our tests on oxides, the gap in r²SCAN with a U missed measured ones by 0.5 eV on average, and was about as often too wide as too narrow."], "values": {"formation_energy_eV_per_atom": -0.748, "energy_above_hull_meV_per_atom": 208, "band_gap_eV": 3.26, "gap_is_direct": false, "least_direct_gap_eV": 3.28, "density_g_per_cm3": 2.85, "volume_Å3_per_atom": 9.26, "magnetic_order": "none", "formation_energy_with_spin_orbit_eV_per_atom": -0.746, "band_gap_with_spin_orbit_eV": 3.25, "least_direct_gap_with_spin_orbit_eV": 3.27, "covalent_groups_of_non_metals_per_formula_unit": {"C6H18N2": 1, "TeO3": 2}, "dimensions_of_bonding": 2, "is_polar": false, "nearest_neighbours_Å": {"N–H": 1.05, "H–C": 1.09, "V–O": 1.63, "H–O": 1.78, "O–Te": 1.9}, "neighbours": {"N": "1 H at 1.05 Å and 3 C at 1.49 Å", "H1, H2, H3, H4, H5, H6, H8 and H9": "1 C at 1.09 Å", "H7": "1 N at 1.05 Å, facing 1 O at 1.78 Å (N–H···O 151°)", "V": "5 O (2 at 1.63 to 1.65 and 3 at 1.90 to 2.04 Å, the nearest two 111° apart)", "C1": "2 H at 1.09 Å (109° apart), 1 N at 1.49 Å and 1 C at 1.52 Å (N–C–C 111°)", "C2 and C3": "3 H at 1.09 Å and 1 N at 1.49 Å", "O1 and O3": "1 V at 1.63 to 1.65 Å", "O2 and O5": "1 Te at 1.90 Å and 1 V at 1.90 to 1.98 Å (Te–O–V 120°)", "O4": "1 H at 1.78 Å (bonded to another atom), 1 Te at 1.92 Å and 1 V at 2.04 Å (Te–O–V 108°)", "Te": "3 O (2 at 1.90 and 1 at 1.92 Å) [TeO₃ trigonal pyramid]"}, "lowest_mixture_of_other_formulas": [{"formula": "V(OH)3", "space_group": "R-3", "share_of_atoms": 0.35, "formation_energy_eV_per_atom": -1.631, "structure_is_by_analogy": true}, {"formula": "(NH4)2CO3·H2O", "space_group": "Pnma", "share_of_atoms": 0.212, "formation_energy_eV_per_atom": -0.868, "structure_is_from": "OQMD"}, {"formula": "NH3·H2O", "space_group": "Pbca", "share_of_atoms": 0.175, "formation_energy_eV_per_atom": -0.682}, {"formula": "C", "share_of_atoms": 0.138}, {"formula": "H2O", "space_group": "R-3", "share_of_atoms": 0.075, "formation_energy_eV_per_atom": -1.085, "structure_is_from": "the Materials Project"}, {"formula": "Te", "share_of_atoms": 0.05}], "energy_above_that_mixture_meV_per_atom": 208}, "measured": ["Measured at 100 K: a = 10.638 Å, b = 6.398 Å, c = 11.643 Å and β = 105.11° (Chang et al., Crystal Growth & Design, 2013; COD 4507748). The relaxed volume is 3.1% smaller. In the measured cell, the relaxed fractional coordinates put every atom but H within 0.08 Å of its measured place, and every H within 0.16 Å. A measured place of H is often rough, above all where it was found with X-rays, which hardly see H and put it too near the atom that it is bonded to.", "Measured: volume 9.60 Å³/atom (100 K, diffraction).", "Measured: volume 9.56 Å³/atom (100 K, diffraction)."], "structure": {"cell": {"a": 10.643, "b": 6.308, "c": 11.423, "beta": 104.9}, "sites": [["N", "4e", 0.1483, 0.1722, 0.006], ["H", "4e", 0.0105, 0.6857, 0.4161], ["H", "4e", 0.0196, 0.0948, 0.412], ["H", "4e", 0.0589, 0.2032, 0.819], ["H", "4e", 0.0949, 0.5359, 0.6251], ["H", "4e", 0.1769, 0.0976, 0.383], ["H", "4e", 0.1734, 0.0715, 0.629], ["H", "4e", 0.2116, 0.0606, 0.9848], ["H", "4e", 0.2674, 0.196, 0.183], ["H", "4e", 0.3113, 0.1356, 0.5741], ["V", "4e", 0.317, 0.7085, 0.3247], ["C", "4e", 0.0444, 0.0644, 0.0499], ["C", "4e", 0.0972, 0.1948, 0.3965], ["C", "4e", 0.2312, 0.1996, 0.6058], ["O", "4e", 0.1634, 0.6491, 0.302], ["O", "4e", 0.3096, 0.6831, 0.6677], ["O", "4e", 0.354, 0.5793, 0.9109], ["O", "4e", 0.3686, 0.5155, 0.4726], ["O", "4e", 0.4615, 0.545, 0.2889], ["Te", "4e", 0.461, 0.6828, 0.6085]], "relaxed_in": "r²SCAN+U+rVV10 (U = 1 eV on V)", "before_relaxation": {"source": "a measured one from the Crystallography Open Database", "space_group": "P2_1/c", "cell": {"a": 10.638, "b": 6.398, "c": 11.643, "beta": 105.11}, "sites": [["N", "4e", 0.1481, 0.1724, 0.0063], ["H", "4e", 0.0111, 0.6709, 0.4271], ["H", "4e", 0.0294, 0.1088, 0.41], ["H", "4e", 0.064, 0.2118, 0.8299], ["H", "4e", 0.0856, 0.5238, 0.6166], ["H", "4e", 0.1701, 0.1166, 0.3869], ["H", "4e", 0.1743, 0.0881, 0.6233], ["H", "4e", 0.2027, 0.0673, 0.9877], ["H", "4e", 0.2642, 0.2145, 0.1745], ["H", "4e", 0.3002, 0.1378, 0.5769], ["V", "4e", 0.3181, 0.7125, 0.3277], ["C", "4e", 0.0439, 0.0651, 0.0491], ["C", "4e", 0.0971, 0.1988, 0.397], ["C", "4e", 0.2292, 0.1982, 0.6049], ["O", "4e", 0.1629, 0.6593, 0.303], ["O", "4e", 0.3081, 0.6814, 0.6689], ["O", "4e", 0.3527, 0.5741, 0.9078], ["O", "4e", 0.3658, 0.5224, 0.4739], ["O", "4e", 0.4644, 0.5516, 0.2932], ["Te", "4e", 0.4577, 0.6755, 0.6113]]}}, "notes_on_the_results": {"notes": ["DFT reaches this structure both by itself and after a learned potential has taken the relaxation's first steps. No distortion of lower symmetry was looked for, except any that an order of spins or orbitals brings, so the crystal may be unstable against one.", "Through its 5 O, V shares corners with 3 Te. Through its 3 O, Te shares corners with 3 V. That count leaves out N and C.", "The strongest bonds, judged by their lengths, form layers and separate C₆H₁₈N₂ groups, and the shortest contact between those is H–O at 1.78 Å. Between atoms other than H it is N–O at 2.74 Å.", "The formation energy is relative to N₂ molecules, H₂ molecules, V's fitted energy, graphite, O₂'s fitted energy and trigonal Te.", "The relaxed crystal is itself among the listed phases, and the Materials Project or the COD lists a sample in its space group.", "No moments survive from a start with parallel spins.", "Occupations of the d shells' natural orbitals, out of 1 for each spin, with U = 1 eV on V: V, 0.39, 0.36, 0.31, 0.30, 0.26 in both spins.", "The band gap is indirect, from Γ to the zone-boundary point k = (0, 0.5, 0). The least direct gap lies at a point near k = (0, 0.25, 0). Here k is in the reciprocal axes of the conventional cell."]}, "run_times": {"relaxation_and_ground_state": ["The learned potential PET-OMat, first guess at the structure, which DFT may not use (80 atoms): 32 s on 4 vCPUs (AMD EPYC).", "r²SCAN+U+rVV10 single point, 3 runs (80 atoms): from 10 s (12 k-points) to 26 s (18 k-points, spin-polarised) on 16 vCPUs (AMD EPYC), summing to 59 s.", "r²SCAN+U+rVV10 relaxation, 3 runs (80 atoms): from 24 s (12 k-points, 8 steps) to 46 s (18 k-points, 12 steps) on 16 vCPUs, summing to 1.8 min.", "r²SCAN+U+rVV10 single point with band energies, 2 runs (80 atoms, 54 k-points): 33 s (bands at 20 k-points) and 56 s (bands at 62 k-points) on 16 vCPUs (AMD EPYC).", "r²SCAN+U+rVV10+SOC single point with band energies (80 atoms, 12 k-points, bands at 15 k-points): 43 s on 16 vCPUs (AMD EPYC).", "Together these used 81 vCPU-minutes."]}}